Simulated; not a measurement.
{"material": "amorphous Hf₅₀Al₂₆Zr₁₅La₉ oxynitride with 31% N", "nominal_atomic_percent": {"Al": 10.08, "Hf": 19.38, "La": 3.49, "N": 18.98, "O": 42.26, "Zr": 5.81}, "how_its_cells_were_made": "The learned potential PET-MAD-S 1.6 cooled 6 melts of about 102 atoms (starting temperature 4100 to 4500 K) at 90 to 280 K/ps, with its pressure corrected to DFT's, to 45% of their starting temperature, and then to 300 K in a few ps. VASP, in r²SCAN+rVV10 without spin, then relaxed each glass's atoms and volume at 0 K. Springs kept the hot anions from pairing. So fast a quench leaves more disorder than a real glass has, and the composition may really crystallise or unmix.", "cell": "Number 6 of 6. One cell's values scatter about the glass's.", "atoms_in_the_cell": {"Al": 10, "Hf": 20, "La": 4, "N": 20, "O": 43, "Zr": 6}, "structure": {"method": "A learned potential's quench, last relaxed in r²SCAN+rVV10 by our DFT code.", "cubic_cell_side_angstrom": 11.124, "positions_angstrom": {"Al": [[7.34, 3.17, 10.07], [1.48, 2.85, 4.88], [4.73, 3.11, 7.62], [7.36, 2.23, 7.56], [7.55, 0.31, 10.95], [7.89, 10.4, 6.59], [0.71, 5.81, 5.39], [7.21, 2.48, 4.31], [8.32, 5.61, 1.11], [1.02, 4.01, 0.17]], "Hf": [[2.55, 6.26, 3.21], [4.34, 8.46, 10.05], [10.67, 10.4, 1.2], [5.1, 0.11, 1.94], [1.56, 10.21, 9.85], [10.31, 1.77, 9.64], [7.33, 8.32, 9.02], [5.62, 5.56, 8.98], [7.51, 10.66, 3.69], [8.77, 6.27, 6.75], [3.17, 5.86, 11.11], [10.57, 8.42, 8.38], [3.47, 4.59, 5.76], [2.03, 1.22, 2.04], [0.42, 7.46, 0.2], [9.82, 5.35, 9.71], [2.8, 9.23, 1.73], [1.74, 1.88, 7.57], [2.17, 5.55, 8.31], [9.26, 2.41, 1.61]], "La": [[9.99, 8.01, 3.92], [2.05, 8.89, 5.57], [6.08, 7.25, 4.24], [4.85, 3.78, 2.48]], "N": [[2.49, 7.96, 0.05], [4.22, 4.86, 7.58], [4.69, 9.45, 0.82], [9.36, 10.13, 2.83], [0.92, 7.15, 4.2], [11.08, 1.18, 2.24], [3.69, 1.85, 8.5], [10.5, 3.47, 10.7], [3.35, 10.94, 3.07], [2.25, 4.22, 9.93], [1.68, 10.77, 0.75], [10.89, 9.22, 10.37], [4.2, 5.7, 4.3], [6.13, 7.38, 10.43], [1.65, 3.72, 6.77], [5.9, 1.06, 3.8], [0.43, 6.5, 9.28], [7.96, 2.87, 5.97], [3.75, 6.62, 9.27], [6.26, 3.39, 8.59]], "O": [[6.64, 3.92, 3.52], [8.48, 1.65, 3.29], [7.81, 4.85, 10.57], [6.79, 0.55, 7.25], [7.16, 9.41, 5.33], [0.42, 8.61, 1.88], [6.83, 6.58, 7.7], [7.55, 2.2, 0.41], [0.3, 9.97, 4.75], [4.52, 2.77, 5.86], [7.41, 6.88, 1.93], [9.74, 6.43, 0.39], [8.43, 2.1, 9.01], [4.8, 4.35, 10.82], [2.03, 6.41, 6.47], [7.78, 9.57, 10.61], [6.1, 0.53, 9.93], [9.45, 0.6, 11.12], [2.8, 2.44, 3.7], [4.11, 10.73, 6.34], [3.47, 10.16, 9.31], [2.11, 2.85, 0.89], [8.09, 6.7, 4.98], [4.01, 5.9, 1.74], [8.73, 9.54, 7.89], [10.9, 2.44, 4.75], [10.26, 7.61, 6.52], [4.28, 1.68, 1.04], [6.23, 9.21, 2.97], [1.1, 9.44, 7.91], [8.98, 7.08, 8.84], [7.06, 10.91, 1.46], [1.09, 1.0, 9.46], [10.75, 1.95, 7.66], [1.93, 1.19, 5.74], [10.23, 5.16, 5.61], [5.63, 9.18, 8.4], [1.66, 4.62, 4.37], [1.34, 5.57, 1.07], [3.23, 8.15, 3.39], [8.82, 0.16, 5.39], [9.04, 4.26, 1.98], [9.32, 4.59, 7.93]], "Zr": [[5.0, 0.02, 8.29], [4.01, 0.89, 4.83], [3.64, 2.73, 10.43], [9.88, 3.28, 6.31], [10.4, 0.43, 4.16], [6.7, 8.64, 1.0]]}}, "density": {"method": "The volume that VASP's r²SCAN+rVV10 gave after the learned potential's quench.", "known_error": "It was 4% from the measured density (root mean square) in 45 oxide glasses and dense films.", "g_per_cm3": 7.13}, "thermal_conductivity": {"method": "Calculated by the harmonic theory of Allen and Feldman, in r²SCAN+rVV10 without spin, by our plane-wave PAW DFT code. That relaxed the cell's atoms again at its volume, to 0.003 eV/Å, and found its force constants by perturbation theory, at 500 eV and Γ. They were interpolated to 4×4×4 wavevectors, with the long-ranged forces of the Born charges. A mode's diffusivity sums its couplings to the others by the heat flux, and we gave that sum's delta function a Gaussian's standard deviation of 1.2 meV, which is four spacings of the lower half of the modes. The modes have Bose–Einstein statistics, and the structure is frozen at every temperature. Anharmonicity, the long free paths of sound waves, any electrons' heat and a film's interfaces are left out.", "known_error": "It usually reads low, and it failed its check on films. For about 55 bulk oxide glasses at room temperature, it gave a median 0.8 of the measured value, and 0.65 to 1.1 for eight in ten. About a quarter of those were measured as diffusivities, which we multiplied by our own heat capacities. For 19 oxide and nitride films the median was 0.8 too, but that range was 0.5 to 1.6, and it predicted the changes between one laboratory's films no better than assuming none. In–Zn and In–Ga–Zn oxides read 0.45 to 0.75, and no oxide of Hf or Zr could be checked. Other temperatures are nearly unchecked, and the cold values can be much lower still, as Si₃N₄'s was at 100 K.", "at_300_k_w_per_m_k": 0.708, "along_x_y_and_z_at_300_k_w_per_m_k": [0.717, 0.709, 0.698], "by_temperature_w_per_m_k": {"100 K": 0.336, "150 K": 0.467, "200 K": 0.571, "250 K": 0.65, "300 K": 0.708, "400 K": 0.784, "500 K": 0.827, "600 K": 0.853}}, "dielectric_response": {"method": "Perturbation theory in r²SCAN+rVV10 by our DFT code, on a shifted 2×2×2 mesh, with the ions' part from the harmonic modes at Γ. One soft mode can dominate that part in a cell.", "known_error": "These weren't themselves checked against measurements. In 356 oxide cells both constants were a median 2% above those of a method in VASP, whose static constant erred by about 25% against measured oxides. That one was 1.6 to 1.8 times too high for five of nine films with much La or Zr, and only 0.4 to 0.6 of the four highest measured constants, those of Nb₂O₅, SrTa₂O₆, LaLuO₃ and a bismuth borate.", "electronic_dielectric_constant": 4.75, "static_dielectric_constant": 19.2, "mean_born_charges_e": {"Al": 2.91, "Hf": 4.58, "La": 4.19, "N": -3.04, "O": -2.46, "Zr": 4.83}}, "notes_on_the_results": {"remarks": ["1 of the 6 melts showed Bragg peaks at first, and ended amorphous only when cooled again, faster."]}, "run_times": ["r²SCAN+rVV10 relaxation, perturbation theory with a field and Allen–Feldman sums in our DFT code (103 atoms): 963 s on 16 vCPUs (AMD EPYC)."]}